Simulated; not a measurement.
{"formula": "AgCdAlTe3", "space_group": "Cm", "property": "a calculation that gave no result", "of": {"calculation": "a switching path"}, "method": {"name": "a switching path, for the crystal as relaxed in r²SCAN+rVV10", "program": "The DFT code for the ground state"}, "notes": ["The remaining notes are on the crystal's structure and ground state.", "r²SCAN+rVV10 puts Cu's and Ag's filled d levels too high, so such a compound's gap is typically 0.6 to 1.1 eV too narrow, and can close."], "structure": {"cell": {"a": 14.828, "b": 4.427, "c": 6.434, "beta": 115.74}, "sites": [["Ag", "2a", 0, 0, 0], ["Cd", "2a", 0.3283, 0, 0.3257], ["Al", "2a", 0.6595, 0, 0.6421], ["Te", "2a", 0.1602, 0, 0.8833], ["Te", "2a", 0.5014, 0, 0.2558], ["Te", "2a", 0.8242, 0, 0.5899]], "relaxed_in": "r²SCAN+rVV10", "starting_structure": "a calculated one, made by putting other elements into a structure from the Materials Project or the Crystallography Open Database and relaxing it with the learned potential PET-OMat"}, "ground_state": {"method": "r²SCAN+rVV10", "program": "dft", "energy_above_hull_meV_per_atom": 20, "magnetic_order": "none"}, "notes_on_the_results": {"notes": ["The polarisation would be the change from a reference, a non-polar structure halfway to the reversed crystal, and each one that DFT was given couldn't be relaxed, or changed too far as it relaxed. The search found only far references, which take a large shear, or a shift of over 1.2 Å for some atom or 0.56 Å as a root mean square. A real crystal may well not switch by so long a route. Of five far references that were found, DFT was given only the nearest two."]}, "run_times": {"this_calculation": ["The learned potential PET-OMat, screening of polarisation-switching paths (6 atoms, 5 paths): 26 s on 4 vCPUs (AMD EPYC).", "r²SCAN+rVV10 relaxation, 5 runs (6 atoms): from 18 s (240 k-points, 6 steps) to 40 s (112 k-points, 25 steps) on 16 vCPUs (AMD EPYC), summing to 2.5 min.", "r²SCAN+rVV10 single point (6 atoms, 560 k-points): 18 s on 16 vCPUs (AMD EPYC).", "Together these used 47 vCPU-minutes."]}}